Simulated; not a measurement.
{"formula": "BaMoO4", "space_group": "I4_1/a", "property": "how the gap and the moments change with volume and pressure", "method": {"name": "a calculation under pressure, starting from the crystal as relaxed in r²SCAN", "program": "our DFT code", "run_in": "r²SCAN", "as_run": ["Our DFT code calculated the response to pressure, in r²SCAN."], "in_general": "The crystal is held at 2% less and more volume, or 1% if its gap is narrow, with its shape and atoms relaxed, in the ground state's own method and magnetic order. The gap is that method's own, and not a hybrid's. No slope counts where the two sides differ widely, as when another band edge or spin state takes over. Our DFT code or VASP gives each cell's forces, stress, moments and levels. Our DFT code relaxes the atoms, and our own scripts do so for VASP, whose stress they correct for its cutoff. They also choose the cells and take differences."}, "values": {"gap's_slope_with_the_logarithm_of_the_volume_in_eV": -0.08, "gap's_slope_with_pressure_in_meV_per_GPa": 1.2, "least_direct_gap's_slope_with_the_logarithm_of_the_volume_in_eV": -0.08, "growth_of_the_moments_for_1%_more_volume_in_%": null, "bulk_modulus_under_hydrostatic_pressure_in_GPa": 63}, "structure": {"origin_choice": 2, "cell": {"a": 5.615, "c": 12.761}, "sites": [["Ba", "4a", 0, 0.25, 0.125], ["Mo", "4b", 0, 0.25, 0.625], ["O", "16f", 0.1209, 0.0177, 0.7025]], "relaxed_in": "r²SCAN", "starting_structure": "a measured one from the Crystallography Open Database"}, "notes_on_the_results": {"notes": ["Our DFT code calculated the response to pressure, in r²SCAN.", "Under pressure: with 2% less and more volume (steps of 0.02 in ln V), and the shape and atoms relaxed, the pressure changes by +1.32 and −1.20 GPa, which is a bulk modulus of 63.2 GPa. Each 1% of volume changes a by 0.29% and c by 0.43%.", "The r²SCAN gap changes by +2 meV when squeezed and by −1 meV when stretched, so dE/d ln V is −0.08 eV and dE/dP is 1.2 meV per GPa.", "The gap stays direct, so the least direct gap has the same slope."]}, "run_times": {"this_calculation": ["Our DFT code, r²SCAN relaxation in a fixed cell, 5 runs (12 atoms, 200 k-points): from 5 s (1 step) to 22 s (4 steps) on 16 vCPUs (Intel Xeon), summing to 62 s.", "Our DFT code, r²SCAN single point with band energies, 3 runs (12 atoms, 4×4×4 k-mesh): from 17 s (bands at 24 k-points) to 23 s (bands at 44 k-points) on 4 vCPUs (Intel Xeon), summing to 63 s.", "Together these used 21 vCPU-minutes."]}}